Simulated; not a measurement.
{"material": "amorphous Zr₀.₈Mg₀.₂O₁.₈ on GaN", "family": "amorphous insulators on GaN and silicon carbide", "design": {"channel": "GaN", "host": "Zr", "guest": "Mg", "share": 0.2, "nitrogen": 0}, "what": "one periodic stack of amorphous Zr₀.₈Mg₀.₂O₁.₈ and GaN(0001), with two interfaces", "formula": "Ga120Mg8Zr32H18N120O81", "method": "Quenched from the melt with the learned potential PET-MAD, and partly relaxed in r²SCAN with the channel's inner planes held. The barriers use this stack's line-up, HSE06 edges for the channel, and dielectric-dependent PBE0 edges for the vibrating glass. The channel is two mirrored halves, whose backs are capped with hydrogen and face each other across a gap.", "check_against_measurements": {"summary": "Barriers for holes were compared with 18 photoemission values from three groups, mostly of simple oxides on GaN. A change of insulator within one group's values was 0.63 eV off, against 1.03 eV for predicting no change, but among the metal oxides alone it was hardly better than predicting no change. Barriers for electrons failed the same check (1.6 eV off, no better than no change), and oxynitrides, the interface's own dipole and the other properties are unchecked.", "properties": {"barrier for holes": {"bar": "missed, with an error in a change of 0.63 eV, where 0.5 was allowed and predicting no change gives 1.03", "least_change_taken_as_resolved": "0.65 eV"}}, "failed": {"barrier for electrons": "an error in a change of 1.63 eV, against a bar of 0.50 and 1.60 for predicting no change"}}, "known_limit": "Against 12 measured cases on GaN and SiC, ten of this method's conduction edges were within about 0.8 eV, as often high as low. MgO's was about 3 eV too low, and that of an oxide of Al and Ti 1.5 eV too high. So a change in the barrier for electrons between insulators was no better than predicting none.", "caveats": ["By our own rule, a cell is partly crystallised if its cations' strongest Bragg peak is over half a perfect crystal's. Glassy ones have 0.15 to 0.4 of it, and some lie between.", "The hybrid's gaps of these glasses can miss those of real films by about 2 eV either way. Silica's is 9.9 eV against a measured 8.9 (Afanas'ev and Stesmans, 2000), and MgO's barriers on GaN are 2.3 eV for holes and 0.1 for electrons, against a measured 1.2 and 2.8 (Supardan and colleagues, 2019)."], "against_photoemission": "This very pair wasn't compared. In the check's ZrO₂ on GaN, the insulator's conduction edge over the channel's valence edge is 0.32 eV below one group's measured value, and the barrier for holes is 0.75 eV above one group's measured value. This design may miss by another amount.", "quench_ps": 13.8, "partly_crystallised": false, "strongest_bragg_peak_of_the_cations": 0.205, "barriers_ev": {"electrons": 1.603, "holes": 1.119}, "r2scan_gap_at_one_k_point_ev": 2.283, "largest_force_left_ev_angstrom": 0.056, "structure_from_learned_potential": {"lattice_angstrom": [[9.567, 5.524, 0.0], [-9.567, 5.524, 0.0], [0.0, 0.0, 45.705]], "sites_fractional": [["Ga", 0.9986, 0.4983, 0.6138], ["Ga", 0.1705, 0.8377, 0.613], ["Ga", 0.003, 0.0029, 0.6128], ["Ga", 0.1651, 0.33, 0.6118], ["Ga", 0.3358, 0.6724, 0.612], ["Ga", 0.3353, 0.1683, 0.6135], ["Ga", 0.5064, 0.5017, 0.6138], ["Ga", 0.6655, 0.8327, 0.6125], ["Ga", 0.5011, 0.0004, 0.6134], ["Ga", 0.6702, 0.3364, 0.6147], ["Ga", 0.8339, 0.6667, 0.6132], ["Ga", 0.8332, 0.1697, 0.6149], ["N", 0.1659, 0.6673, 0.6001], ["N", 0.3352, 0.0018, 0.5991], ["N", 0.169, 0.1663, 0.5988], ["N", 0.3363, 0.502, 0.6009], ["N", 0.5014, 0.8357, 0.5987], ["N", 0.5023, 0.3343, 0.6], ["N", 0.6683, 0.6661, 0.5988], ["N", 0.835, 0.0033, 0.6002], ["N", 0.6674, 0.1684, 0.6002], ["N", 0.8341, 0.5009, 0.5994], ["N", 0.0014, 0.8346, 0.5999], ["N", 0.0007, 0.3343, 0.5994], ["Ga", 0.166, 0.6665, 0.557], ["Ga", 0.3337, 0.0003, 0.5568], ["Ga", 0.1672, 0.1662, 0.5565], ["Ga", 0.3343, 0.5003, 0.5572], ["Ga", 0.5005, 0.8341, 0.5564], ["Ga", 0.5006, 0.3334, 0.5573], ["Ga", 0.6669, 0.6663, 0.5567], ["Ga", 0.8337, 0.0011, 0.5573], ["Ga", 0.667, 0.1671, 0.5574], ["Ga", 0.8331, 0.4998, 0.557], ["Ga", 0.0, 0.8333, 0.557], ["Ga", 0.9995, 0.3333, 0.5569], ["N", 0.0, 0.5, 0.5431], ["N", 0.1667, 0.8333, 0.5431], ["N", 0.0, 0.0, 0.5431], ["N", 0.1667, 0.3333, 0.5431], ["N", 0.3333, 0.6667, 0.5431], ["N", 0.3333, 0.1667, 0.5431], ["N", 0.5, 0.5, 0.5431], ["N", 0.6667, 0.8333, 0.5431], ["N", 0.5, 0.0, 0.5431], ["N", 0.6667, 0.3333, 0.5431], ["N", 0.8333, 0.6667, 0.5431], ["N", 0.8333, 0.1667, 0.5431], ["Ga", 0.0, 0.5, 0.5002], ["Ga", 0.1667, 0.8333, 0.5002], ["Ga", 0.0, 0.0, 0.5002], ["Ga", 0.1667, 0.3333, 0.5002], ["Ga", 0.3333, 0.6667, 0.5002], ["Ga", 0.3333, 0.1667, 0.5002], ["Ga", 0.5, 0.5, 0.5002], ["Ga", 0.6667, 0.8333, 0.5002], ["Ga", 0.5, 0.0, 0.5002], ["Ga", 0.6667, 0.3333, 0.5002], ["Ga", 0.8333, 0.6667, 0.5002], ["Ga", 0.8333, 0.1667, 0.5002], ["N", 0.1667, 0.6667, 0.4862], ["N", 0.3333, 1.0, 0.4862], ["N", 0.1667, 0.1667, 0.4862], ["N", 0.3333, 0.5, 0.4862], ["N", 0.5, 0.8333, 0.4862], ["N", 0.5, 0.3333, 0.4862], ["N", 0.6667, 0.6667, 0.4862], ["N", 0.8333, 1.0, 0.4862], ["N", 0.6667, 0.1667, 0.4862], ["N", 0.8333, 0.5, 0.4862], ["N", 0.0, 0.8333, 0.4862], ["N", 1.0, 0.3333, 0.4862], ["Ga", 0.1667, 0.6667, 0.4434], ["Ga", 0.3333, 1.0, 0.4434], ["Ga", 0.1667, 0.1667, 0.4434], ["Ga", 0.3333, 0.5, 0.4434], ["Ga", 0.5, 0.8333, 0.4434], ["Ga", 0.5, 0.3333, 0.4434], ["Ga", 0.6667, 0.6667, 0.4434], ["Ga", 0.8333, 1.0, 0.4434], ["Ga", 0.6667, 0.1667, 0.4434], ["Ga", 0.8333, 0.5, 0.4434], ["Ga", 0.0, 0.8333, 0.4434], ["Ga", 1.0, 0.3333, 0.4434], ["N", 0.0, 0.5, 0.4294], ["N", 0.1667, 0.8333, 0.4294], ["N", 0.0, 0.0, 0.4294], ["N", 0.1667, 0.3333, 0.4294], ["N", 0.3333, 0.6667, 0.4294], ["N", 0.3333, 0.1667, 0.4294], ["N", 0.5, 0.5, 0.4294], ["N", 0.6667, 0.8333, 0.4294], ["N", 0.5, 0.0, 0.4294], ["N", 0.6667, 0.3333, 0.4294], ["N", 0.8333, 0.6667, 0.4294], ["N", 0.8333, 0.1667, 0.4294], ["Ga", 0.0, 0.5, 0.3866], ["Ga", 0.1667, 0.8333, 0.3866], ["Ga", 0.0, 0.0, 0.3866], ["Ga", 0.1667, 0.3333, 0.3866], ["Ga", 0.3333, 0.6667, 0.3866], ["Ga", 0.3333, 0.1667, 0.3866], ["Ga", 0.5, 0.5, 0.3866], ["Ga", 0.6667, 0.8333, 0.3866], ["Ga", 0.5, 0.0, 0.3866], ["Ga", 0.6667, 0.3333, 0.3866], ["Ga", 0.8333, 0.6667, 0.3866], ["Ga", 0.8333, 0.1667, 0.3866], ["N", 0.1667, 0.6667, 0.3726], ["N", 0.3333, 1.0, 0.3726], ["N", 0.1667, 0.1667, 0.3726], ["N", 0.3333, 0.5, 0.3726], ["N", 0.5, 0.8333, 0.3726], ["N", 0.5, 0.3333, 0.3726], ["N", 0.6667, 0.6667, 0.3726], ["N", 0.8333, 1.0, 0.3726], ["N", 0.6667, 0.1667, 0.3726], ["N", 0.8333, 0.5, 0.3726], ["N", 0.0, 0.8333, 0.3726], ["N", 1.0, 0.3333, 0.3726], ["H", 0.3333, 1.0, 0.3503], ["H", 0.1667, 0.1667, 0.3503], ["H", 0.3333, 0.5, 0.3503], ["H", 0.5, 0.8333, 0.3503], ["H", 0.6667, 0.6667, 0.3503], ["H", 0.6667, 0.1667, 0.3503], ["H", 0.8333, 0.5, 0.3503], ["H", 0.0, 0.8333, 0.3503], ["H", 1.0, 0.3333, 0.3503], ["Ga", 0.9997, 0.4953, 0.0], ["Ga", 0.168, 0.8332, 0.0033], ["Ga", 0.9981, 0.9989, 0.0012], ["Ga", 0.1715, 0.3346, 0.9979], ["Ga", 0.3382, 0.6663, 0.0005], ["Ga", 0.3349, 0.1676, 0.9999], ["Ga", 0.5037, 0.5022, 0.0024], ["Ga", 0.6678, 0.8338, 0.0002], ["Ga", 0.4985, 0.9987, 0.0006], ["Ga", 0.6676, 0.3308, 0.9991], ["Ga", 0.8348, 0.6665, 0.9991], ["Ga", 0.8374, 0.1686, 0.0003], ["N", 0.168, 0.6643, 0.0134], ["N", 0.3333, 0.0013, 0.015], ["N", 0.1667, 0.1675, 0.0135], ["N", 0.3343, 0.4989, 0.0143], ["N", 0.5007, 0.8322, 0.0148], ["N", 0.5012, 0.3322, 0.014], ["N", 0.6706, 0.6695, 0.0146], ["N", 0.8339, 0.0008, 0.0144], ["N", 0.6686, 0.1658, 0.0134], ["N", 0.8354, 0.4986, 0.0135], ["N", 0.9995, 0.8321, 0.0145], ["N", 0.0052, 0.3337, 0.0141], ["Ga", 0.1669, 0.6657, 0.0568], ["Ga", 0.3339, 0.0008, 0.0573], ["Ga", 0.1669, 0.1674, 0.0564], ["Ga", 0.3328, 0.4994, 0.0569], ["Ga", 0.5003, 0.8331, 0.057], ["Ga", 0.5003, 0.3327, 0.0567], ["Ga", 0.6678, 0.6677, 0.0569], ["Ga", 0.8332, 0.0001, 0.0569], ["Ga", 0.6672, 0.1668, 0.0564], ["Ga", 0.8336, 0.4998, 0.0563], ["Ga", 0.9991, 0.8329, 0.0571], ["Ga", 0.0012, 0.3334, 0.0566], ["N", 0.0, 0.5, 0.0708], ["N", 0.1667, 0.8333, 0.0708], ["N", 0.0, 0.0, 0.0708], ["N", 0.1667, 0.3333, 0.0708], ["N", 0.3333, 0.6667, 0.0708], ["N", 0.3333, 0.1667, 0.0708], ["N", 0.5, 0.5, 0.0708], ["N", 0.6667, 0.8333, 0.0708], ["N", 0.5, 0.0, 0.0708], ["N", 0.6667, 0.3333, 0.0708], ["N", 0.8333, 0.6667, 0.0708], ["N", 0.8333, 0.1667, 0.0708], ["Ga", 0.0, 0.5, 0.1136], ["Ga", 0.1667, 0.8333, 0.1136], ["Ga", 0.0, 0.0, 0.1136], ["Ga", 0.1667, 0.3333, 0.1136], ["Ga", 0.3333, 0.6667, 0.1136], ["Ga", 0.3333, 0.1667, 0.1136], ["Ga", 0.5, 0.5, 0.1136], ["Ga", 0.6667, 0.8333, 0.1136], ["Ga", 0.5, 0.0, 0.1136], ["Ga", 0.6667, 0.3333, 0.1136], ["Ga", 0.8333, 0.6667, 0.1136], ["Ga", 0.8333, 0.1667, 0.1136], ["N", 0.1667, 0.6667, 0.1277], ["N", 0.3333, 1.0, 0.1277], ["N", 0.1667, 0.1667, 0.1277], ["N", 0.3333, 0.5, 0.1277], ["N", 0.5, 0.8333, 0.1277], ["N", 0.5, 0.3333, 0.1277], ["N", 0.6667, 0.6667, 0.1277], ["N", 0.8333, 1.0, 0.1277], ["N", 0.6667, 0.1667, 0.1277], ["N", 0.8333, 0.5, 0.1277], ["N", 0.0, 0.8333, 0.1277], ["N", 1.0, 0.3333, 0.1277], ["Ga", 0.1667, 0.6667, 0.1705], ["Ga", 0.3333, 1.0, 0.1705], ["Ga", 0.1667, 0.1667, 0.1705], ["Ga", 0.3333, 0.5, 0.1705], ["Ga", 0.5, 0.8333, 0.1705], ["Ga", 0.5, 0.3333, 0.1705], ["Ga", 0.6667, 0.6667, 0.1705], ["Ga", 0.8333, 1.0, 0.1705], ["Ga", 0.6667, 0.1667, 0.1705], ["Ga", 0.8333, 0.5, 0.1705], ["Ga", 0.0, 0.8333, 0.1705], ["Ga", 1.0, 0.3333, 0.1705], ["N", 0.0, 0.5, 0.1845], ["N", 0.1667, 0.8333, 0.1845], ["N", 0.0, 0.0, 0.1845], ["N", 0.1667, 0.3333, 0.1845], ["N", 0.3333, 0.6667, 0.1845], ["N", 0.3333, 0.1667, 0.1845], ["N", 0.5, 0.5, 0.1845], ["N", 0.6667, 0.8333, 0.1845], ["N", 0.5, 0.0, 0.1845], ["N", 0.6667, 0.3333, 0.1845], ["N", 0.8333, 0.6667, 0.1845], ["N", 0.8333, 0.1667, 0.1845], ["Ga", 0.0, 0.5, 0.2273], ["Ga", 0.1667, 0.8333, 0.2273], ["Ga", 0.0, 0.0, 0.2273], ["Ga", 0.1667, 0.3333, 0.2273], ["Ga", 0.3333, 0.6667, 0.2273], ["Ga", 0.3333, 0.1667, 0.2273], ["Ga", 0.5, 0.5, 0.2273], ["Ga", 0.6667, 0.8333, 0.2273], ["Ga", 0.5, 0.0, 0.2273], ["Ga", 0.6667, 0.3333, 0.2273], ["Ga", 0.8333, 0.6667, 0.2273], ["Ga", 0.8333, 0.1667, 0.2273], ["N", 0.1667, 0.6667, 0.2413], ["N", 0.3333, 1.0, 0.2413], ["N", 0.1667, 0.1667, 0.2413], ["N", 0.3333, 0.5, 0.2413], ["N", 0.5, 0.8333, 0.2413], ["N", 0.5, 0.3333, 0.2413], ["N", 0.6667, 0.6667, 0.2413], ["N", 0.8333, 1.0, 0.2413], ["N", 0.6667, 0.1667, 0.2413], ["N", 0.8333, 0.5, 0.2413], ["N", 0.0, 0.8333, 0.2413], ["N", 1.0, 0.3333, 0.2413], ["H", 0.3333, 1.0, 0.2636], ["H", 0.1667, 0.1667, 0.2636], ["H", 0.3333, 0.5, 0.2636], ["H", 0.5, 0.8333, 0.2636], ["H", 0.6667, 0.6667, 0.2636], ["H", 0.6667, 0.1667, 0.2636], ["H", 0.8333, 0.5, 0.2636], ["H", 0.0, 0.8333, 0.2636], ["H", 1.0, 0.3333, 0.2636], ["O", 0.8479, 0.1988, 0.6546], ["O", 0.6419, 0.2237, 0.7062], ["O", 0.3897, 0.7079, 0.8043], ["Zr", 0.1852, 0.021, 0.682], ["O", 0.2525, 0.4374, 0.8116], ["O", 0.3426, 0.6652, 0.959], ["Zr", 0.8416, 0.3282, 0.6853], ["Zr", 0.5182, 0.8669, 0.9355], ["O", 0.3343, 0.5271, 0.7102], ["Zr", 0.3631, 0.8387, 0.6833], ["Zr", 0.8225, 0.844, 0.6754], ["O", 0.8187, 0.6504, 0.9594], ["Zr", 0.5628, 0.3925, 0.8695], ["Zr", 0.1086, 0.1168, 0.7531], ["O", 0.0206, 0.4879, 0.9587], ["O", 0.0056, 0.143, 0.9128], ["O", 0.1479, 0.7433, 0.7955], ["Zr", 0.6688, 0.4925, 0.9388], ["Zr", 0.4703, 0.5089, 0.7434], ["Zr", 0.2707, 0.6546, 0.8765], ["O", 0.6694, 0.34, 0.6553], ["O", 0.712, 0.3391, 0.8571], ["O", 0.8237, 0.0066, 0.6964], ["Mg", 0.4917, 0.282, 0.7935], ["O", 0.3303, 0.8022, 0.9114], ["Zr", 0.4751, 0.5768, 0.8213], ["O", 0.7493, 0.5103, 0.8979], ["O", 0.7014, 0.0794, 0.7452], ["O", 0.6636, 0.8111, 0.6514], ["O", 0.1522, 0.8233, 0.9614], ["O", 0.9784, 0.5, 0.654], ["Zr", 0.155, 0.5624, 0.8048], ["O", 0.0099, 0.8374, 0.6987], ["Mg", 0.3902, 0.7504, 0.7586], ["O", 0.0303, 0.3445, 0.6969], ["O", 0.9629, 0.4038, 0.7988], ["O", 0.4305, 0.9321, 0.7761], ["O", 0.8985, 0.6182, 0.8395], ["O", 0.5905, 0.4509, 0.7216], ["O", 0.2146, 0.1474, 0.7933], ["O", 0.1736, 0.3228, 0.6521], ["O", 0.3548, 0.8489, 0.8533], ["O", 0.5056, 0.6923, 0.9103], ["O", 0.4711, 0.9754, 0.9617], ["O", 0.1984, 0.5034, 0.9116], ["Zr", 0.1658, 0.6714, 0.9383], ["Zr", 0.7624, 0.4557, 0.7438], ["Mg", 0.6291, 0.7357, 0.8753], ["O", 0.895, 0.9597, 0.7509], ["O", 0.665, 0.2872, 0.7719], ["O", 0.5118, 0.5143, 0.9619], ["Zr", 0.1242, 0.4071, 0.7361], ["O", 0.3552, 0.0171, 0.7015], ["Mg", 0.5088, 0.1651, 0.6718], ["O", 0.133, 0.1317, 0.7079], ["O", 0.1927, 0.3561, 0.9568], ["O", 0.1427, 0.9579, 0.8983], ["O", 0.6795, 0.0217, 0.9134], ["O", 0.8949, 0.3762, 0.7388], ["O", 0.8323, 0.8983, 0.8721], ["O", 0.8776, 0.1867, 0.9605], ["Zr", 0.7129, 0.9072, 0.7329], ["Zr", 0.3775, 0.5063, 0.9309], ["O", 0.2075, 0.5774, 0.7598], ["O", 0.4835, 0.1505, 0.8834], ["Zr", 0.6769, 0.1623, 0.884], ["O", 0.4216, 0.0746, 0.8221], ["O", 0.2644, 0.3394, 0.7476], ["O", 0.4781, 0.42, 0.908], ["O", 0.0136, 0.0095, 0.654], ["Mg", 0.0023, 0.1718, 0.677], ["O", 0.4874, 0.9911, 0.6534], ["Zr", 0.2637, 0.9702, 0.7889], ["O", 0.8341, 0.6703, 0.654], ["Zr", 0.9071, 0.5048, 0.8728], ["O", 0.884, 0.3223, 0.8971], ["O", 0.0594, 0.6372, 0.9013], ["O", 0.7381, 0.7411, 0.7121], ["Zr", 0.2148, 0.2531, 0.8271], ["O", 0.1055, 0.5523, 0.8498], ["O", 0.671, 0.8606, 0.9605], ["Mg", 0.9229, 0.8008, 0.7391], ["O", 0.336, 0.156, 0.6538], ["O", 0.141, 0.9223, 0.8298], ["O", 0.0051, 0.1359, 0.8412], ["O", 0.4343, 0.3472, 0.8315], ["O", 0.0063, 0.2285, 0.7615], ["Zr", 0.3042, 0.0085, 0.8611], ["O", 0.6625, 0.3377, 0.9591], ["Zr", 0.5047, 0.9166, 0.8197], ["Zr", 0.0182, 0.6706, 0.6792], ["O", 0.8423, 0.5176, 0.7007], ["O", 0.3943, 0.1367, 0.7603], ["O", 0.604, 0.7988, 0.8339], ["O", 0.5468, 0.7166, 0.7521], ["O", 0.3405, 0.6745, 0.6533], ["O", 0.7251, 0.0468, 0.8004], ["Zr", 0.8281, 0.2332, 0.7764], ["O", 0.378, 0.5764, 0.8594], ["O", 0.3095, 0.147, 0.9598], ["O", 0.6597, 0.0415, 0.8523], ["O", 0.9891, 0.982, 0.96], ["O", 0.5025, 0.4973, 0.6554], ["Zr", 0.5174, 0.0805, 0.7378], ["O", 0.1049, 0.9248, 0.7603], ["O", 0.8653, 0.6356, 0.7655], ["O", 0.176, 0.842, 0.6543], ["O", 0.6181, 0.5799, 0.8523], ["O", 0.1806, 0.6943, 0.7012], ["O", 0.2382, 0.1647, 0.8643], ["Mg", 0.6686, 0.5025, 0.6783], ["Zr", 0.3293, 0.497, 0.6687], ["Zr", 0.0135, 0.3258, 0.932], ["O", 0.8659, 0.8542, 0.8076], ["Zr", 0.1558, 0.9902, 0.9421], ["O", 0.4815, 0.879, 0.719], ["Zr", 0.9636, 0.7441, 0.8075], ["Zr", 0.8066, 0.965, 0.8296], ["O", 0.5225, 0.4816, 0.7835], ["Zr", 0.0312, 0.0471, 0.8797], ["Mg", 0.8368, 0.0114, 0.9406]]}, "structure_after_r2scan": {"lattice_angstrom": [[9.567, 5.524, 0.0], [-9.567, 5.524, 0.0], [0.0, 0.0, 45.705]], "sites_fractional": [["Ga", 0.997, 0.4976, 0.614], ["Ga", 0.1688, 0.8367, 0.6133], ["Ga", 0.0013, 0.0018, 0.6129], ["Ga", 0.1631, 0.3289, 0.6119], ["Ga", 0.3345, 0.6718, 0.6122], ["Ga", 0.3334, 0.1673, 0.6138], ["Ga", 0.5049, 0.5007, 0.6139], ["Ga", 0.6641, 0.8316, 0.6126], ["Ga", 0.4996, 0.9996, 0.6137], ["Ga", 0.6683, 0.3352, 0.6147], ["Ga", 0.8321, 0.6657, 0.6133], ["Ga", 0.8312, 0.1687, 0.6148], ["N", 0.1646, 0.6666, 0.6002], ["N", 0.3336, 0.001, 0.5993], ["N", 0.1675, 0.1656, 0.5989], ["N", 0.3348, 0.5013, 0.6009], ["N", 0.4999, 0.835, 0.5989], ["N", 0.5006, 0.3334, 0.6001], ["N", 0.6668, 0.6651, 0.5989], ["N", 0.8336, 0.0025, 0.6003], ["N", 0.6655, 0.1675, 0.6002], ["N", 0.8327, 0.5, 0.5995], ["N", 0.0, 0.8337, 0.6], ["N", 0.9991, 0.3338, 0.5995], ["Ga", 0.1658, 0.6665, 0.5572], ["Ga", 0.3336, 0.0003, 0.557], ["Ga", 0.1671, 0.1662, 0.5566], ["Ga", 0.3341, 0.5003, 0.5573], ["Ga", 0.5003, 0.8342, 0.5566], ["Ga", 0.5004, 0.3333, 0.5574], ["Ga", 0.6668, 0.6661, 0.5568], ["Ga", 0.8335, 0.001, 0.5574], ["Ga", 0.6666, 0.167, 0.5575], ["Ga", 0.8329, 0.4998, 0.5571], ["Ga", 0.9999, 0.8332, 0.5571], ["Ga", 0.9993, 0.3334, 0.557], ["N", 0.0, 0.5, 0.5431], ["N", 0.1667, 0.8333, 0.5431], ["N", 0.0, 0.0, 0.5431], ["N", 0.1667, 0.3333, 0.5431], ["N", 0.3333, 0.6667, 0.5431], ["N", 0.3333, 0.1667, 0.5431], ["N", 0.5, 0.5, 0.5431], ["N", 0.6667, 0.8333, 0.5431], ["N", 0.5, 0.0, 0.5431], ["N", 0.6667, 0.3333, 0.5431], ["N", 0.8333, 0.6667, 0.5431], ["N", 0.8333, 0.1667, 0.5431], ["Ga", 0.0, 0.5, 0.5002], ["Ga", 0.1667, 0.8333, 0.5002], ["Ga", 0.0, 0.0, 0.5002], ["Ga", 0.1667, 0.3333, 0.5002], ["Ga", 0.3333, 0.6667, 0.5002], ["Ga", 0.3333, 0.1667, 0.5002], ["Ga", 0.5, 0.5, 0.5002], ["Ga", 0.6667, 0.8333, 0.5002], ["Ga", 0.5, 0.0, 0.5002], ["Ga", 0.6667, 0.3333, 0.5002], ["Ga", 0.8333, 0.6667, 0.5002], ["Ga", 0.8333, 0.1667, 0.5002], ["N", 0.1667, 0.6667, 0.4862], ["N", 0.3333, 1.0, 0.4862], ["N", 0.1667, 0.1667, 0.4862], ["N", 0.3333, 0.5, 0.4862], ["N", 0.5, 0.8333, 0.4862], ["N", 0.5, 0.3333, 0.4862], ["N", 0.6667, 0.6667, 0.4862], ["N", 0.8333, 1.0, 0.4862], ["N", 0.6667, 0.1667, 0.4862], ["N", 0.8333, 0.5, 0.4862], ["N", 0.0, 0.8333, 0.4862], ["N", 1.0, 0.3333, 0.4862], ["Ga", 0.1667, 0.6667, 0.4434], ["Ga", 0.3333, 1.0, 0.4434], ["Ga", 0.1667, 0.1667, 0.4434], ["Ga", 0.3333, 0.5, 0.4434], ["Ga", 0.5, 0.8333, 0.4434], ["Ga", 0.5, 0.3333, 0.4434], ["Ga", 0.6667, 0.6667, 0.4434], ["Ga", 0.8333, 1.0, 0.4434], ["Ga", 0.6667, 0.1667, 0.4434], ["Ga", 0.8333, 0.5, 0.4434], ["Ga", 0.0, 0.8333, 0.4434], ["Ga", 1.0, 0.3333, 0.4434], ["N", 0.0, 0.5, 0.4294], ["N", 0.1667, 0.8333, 0.4294], ["N", 0.0, 0.0, 0.4294], ["N", 0.1667, 0.3333, 0.4294], ["N", 0.3333, 0.6667, 0.4294], ["N", 0.3333, 0.1667, 0.4294], ["N", 0.5, 0.5, 0.4294], ["N", 0.6667, 0.8333, 0.4294], ["N", 0.5, 0.0, 0.4294], ["N", 0.6667, 0.3333, 0.4294], ["N", 0.8333, 0.6667, 0.4294], ["N", 0.8333, 0.1667, 0.4294], ["Ga", 0.0, 0.5, 0.3866], ["Ga", 0.1667, 0.8333, 0.3866], ["Ga", 0.0, 0.0, 0.3866], ["Ga", 0.1667, 0.3333, 0.3866], ["Ga", 0.3333, 0.6667, 0.3866], ["Ga", 0.3333, 0.1667, 0.3866], ["Ga", 0.5, 0.5, 0.3866], ["Ga", 0.6667, 0.8333, 0.3866], ["Ga", 0.5, 0.0, 0.3866], ["Ga", 0.6667, 0.3333, 0.3866], ["Ga", 0.8333, 0.6667, 0.3866], ["Ga", 0.8333, 0.1667, 0.3866], ["N", 0.1667, 0.6667, 0.3726], ["N", 0.3333, 1.0, 0.3726], ["N", 0.1667, 0.1667, 0.3726], ["N", 0.3333, 0.5, 0.3726], ["N", 0.5, 0.8333, 0.3726], ["N", 0.5, 0.3333, 0.3726], ["N", 0.6667, 0.6667, 0.3726], ["N", 0.8333, 1.0, 0.3726], ["N", 0.6667, 0.1667, 0.3726], ["N", 0.8333, 0.5, 0.3726], ["N", 0.0, 0.8333, 0.3726], ["N", 1.0, 0.3333, 0.3726], ["H", 0.3333, 1.0, 0.3503], ["H", 0.1667, 0.1667, 0.3503], ["H", 0.3333, 0.5, 0.3503], ["H", 0.5, 0.8333, 0.3503], ["H", 0.6667, 0.6667, 0.3503], ["H", 0.6667, 0.1667, 0.3503], ["H", 0.8333, 0.5, 0.3503], ["H", 0.0, 0.8333, 0.3503], ["H", 1.0, 0.3333, 0.3503], ["Ga", 0.9997, 0.496, 0.9999], ["Ga", 0.1677, 0.834, 0.0028], ["Ga", 0.998, 0.9994, 0.0013], ["Ga", 0.1708, 0.3349, 0.9978], ["Ga", 0.3378, 0.6667, 0.0005], ["Ga", 0.3342, 0.1676, 1.0], ["Ga", 0.5027, 0.5021, 0.0023], ["Ga", 0.6678, 0.835, 0.0006], ["Ga", 0.498, 0.9988, 0.0006], ["Ga", 0.6673, 0.3318, 0.9991], ["Ga", 0.8339, 0.6667, 0.9991], ["Ga", 0.8376, 0.1694, 0.0002], ["N", 0.1679, 0.6654, 0.0134], ["N", 0.3328, 0.0014, 0.0151], ["N", 0.1665, 0.1681, 0.0136], ["N", 0.3338, 0.4992, 0.0143], ["N", 0.5003, 0.8325, 0.0149], ["N", 0.5009, 0.3325, 0.0141], ["N", 0.6698, 0.6696, 0.0146], ["N", 0.8344, 0.002, 0.0146], ["N", 0.6685, 0.1665, 0.0133], ["N", 0.8353, 0.4993, 0.0135], ["N", 0.9992, 0.8324, 0.0145], ["N", 0.0053, 0.3346, 0.0141], ["Ga", 0.1668, 0.6659, 0.0567], ["Ga", 0.3337, 0.0008, 0.0572], ["Ga", 0.1668, 0.1676, 0.0563], ["Ga", 0.3327, 0.4994, 0.0568], ["Ga", 0.5001, 0.8332, 0.057], ["Ga", 0.5002, 0.3328, 0.0567], ["Ga", 0.6676, 0.6677, 0.0569], ["Ga", 0.8333, 0.0004, 0.057], ["Ga", 0.6671, 0.1669, 0.0563], ["Ga", 0.8336, 0.4999, 0.0563], ["Ga", 0.9991, 0.8329, 0.057], ["Ga", 0.0013, 0.3335, 0.0565], ["N", 0.0, 0.5, 0.0708], ["N", 0.1667, 0.8333, 0.0708], ["N", 0.0, 0.0, 0.0708], ["N", 0.1667, 0.3333, 0.0708], ["N", 0.3333, 0.6667, 0.0708], ["N", 0.3333, 0.1667, 0.0708], ["N", 0.5, 0.5, 0.0708], ["N", 0.6667, 0.8333, 0.0708], ["N", 0.5, 0.0, 0.0708], ["N", 0.6667, 0.3333, 0.0708], ["N", 0.8333, 0.6667, 0.0708], ["N", 0.8333, 0.1667, 0.0708], ["Ga", 0.0, 0.5, 0.1136], ["Ga", 0.1667, 0.8333, 0.1136], ["Ga", 0.0, 0.0, 0.1136], ["Ga", 0.1667, 0.3333, 0.1136], ["Ga", 0.3333, 0.6667, 0.1136], ["Ga", 0.3333, 0.1667, 0.1136], ["Ga", 0.5, 0.5, 0.1136], ["Ga", 0.6667, 0.8333, 0.1136], ["Ga", 0.5, 0.0, 0.1136], ["Ga", 0.6667, 0.3333, 0.1136], ["Ga", 0.8333, 0.6667, 0.1136], ["Ga", 0.8333, 0.1667, 0.1136], ["N", 0.1667, 0.6667, 0.1277], ["N", 0.3333, 1.0, 0.1277], ["N", 0.1667, 0.1667, 0.1277], ["N", 0.3333, 0.5, 0.1277], ["N", 0.5, 0.8333, 0.1277], ["N", 0.5, 0.3333, 0.1277], ["N", 0.6667, 0.6667, 0.1277], ["N", 0.8333, 1.0, 0.1277], ["N", 0.6667, 0.1667, 0.1277], ["N", 0.8333, 0.5, 0.1277], ["N", 0.0, 0.8333, 0.1277], ["N", 1.0, 0.3333, 0.1277], ["Ga", 0.1667, 0.6667, 0.1705], ["Ga", 0.3333, 1.0, 0.1705], ["Ga", 0.1667, 0.1667, 0.1705], ["Ga", 0.3333, 0.5, 0.1705], ["Ga", 0.5, 0.8333, 0.1705], ["Ga", 0.5, 0.3333, 0.1705], ["Ga", 0.6667, 0.6667, 0.1705], ["Ga", 0.8333, 1.0, 0.1705], ["Ga", 0.6667, 0.1667, 0.1705], ["Ga", 0.8333, 0.5, 0.1705], ["Ga", 0.0, 0.8333, 0.1705], ["Ga", 1.0, 0.3333, 0.1705], ["N", 0.0, 0.5, 0.1845], ["N", 0.1667, 0.8333, 0.1845], ["N", 0.0, 0.0, 0.1845], ["N", 0.1667, 0.3333, 0.1845], ["N", 0.3333, 0.6667, 0.1845], ["N", 0.3333, 0.1667, 0.1845], ["N", 0.5, 0.5, 0.1845], ["N", 0.6667, 0.8333, 0.1845], ["N", 0.5, 0.0, 0.1845], ["N", 0.6667, 0.3333, 0.1845], ["N", 0.8333, 0.6667, 0.1845], ["N", 0.8333, 0.1667, 0.1845], ["Ga", 0.0, 0.5, 0.2273], ["Ga", 0.1667, 0.8333, 0.2273], ["Ga", 0.0, 0.0, 0.2273], ["Ga", 0.1667, 0.3333, 0.2273], ["Ga", 0.3333, 0.6667, 0.2273], ["Ga", 0.3333, 0.1667, 0.2273], ["Ga", 0.5, 0.5, 0.2273], ["Ga", 0.6667, 0.8333, 0.2273], ["Ga", 0.5, 0.0, 0.2273], ["Ga", 0.6667, 0.3333, 0.2273], ["Ga", 0.8333, 0.6667, 0.2273], ["Ga", 0.8333, 0.1667, 0.2273], ["N", 0.1667, 0.6667, 0.2413], ["N", 0.3333, 1.0, 0.2413], ["N", 0.1667, 0.1667, 0.2413], ["N", 0.3333, 0.5, 0.2413], ["N", 0.5, 0.8333, 0.2413], ["N", 0.5, 0.3333, 0.2413], ["N", 0.6667, 0.6667, 0.2413], ["N", 0.8333, 1.0, 0.2413], ["N", 0.6667, 0.1667, 0.2413], ["N", 0.8333, 0.5, 0.2413], ["N", 0.0, 0.8333, 0.2413], ["N", 1.0, 0.3333, 0.2413], ["H", 0.3333, 1.0, 0.2636], ["H", 0.1667, 0.1667, 0.2636], ["H", 0.3333, 0.5, 0.2636], ["H", 0.5, 0.8333, 0.2636], ["H", 0.6667, 0.6667, 0.2636], ["H", 0.6667, 0.1667, 0.2636], ["H", 0.8333, 0.5, 0.2636], ["H", 0.0, 0.8333, 0.2636], ["H", 1.0, 0.3333, 0.2636], ["O", 0.8424, 0.1962, 0.6544], ["O", 0.6367, 0.2217, 0.7063], ["O", 0.381, 0.7051, 0.8043], ["Zr", 0.18, 0.0195, 0.6822], ["O", 0.2436, 0.4368, 0.8134], ["O", 0.3403, 0.6643, 0.9593], ["Zr", 0.835, 0.3253, 0.685], ["Zr", 0.5183, 0.8657, 0.9356], ["O", 0.3262, 0.5215, 0.71], ["Zr", 0.357, 0.8364, 0.6832], ["Zr", 0.8184, 0.8427, 0.6754], ["O", 0.8149, 0.6505, 0.9595], ["Zr", 0.5594, 0.3929, 0.8691], ["Zr", 0.1009, 0.1141, 0.7533], ["O", 0.0203, 0.489, 0.9588], ["O", 0.0038, 0.1419, 0.9127], ["O", 0.1397, 0.7404, 0.7953], ["Zr", 0.6657, 0.4935, 0.9385], ["Zr", 0.4622, 0.5053, 0.7436], ["Zr", 0.2602, 0.656, 0.8759], ["O", 0.6655, 0.3377, 0.6553], ["O", 0.7082, 0.3381, 0.857], ["O", 0.8179, 0.0039, 0.6962], ["Mg", 0.4818, 0.2778, 0.7936], ["O", 0.3299, 0.799, 0.9114], ["Zr", 0.4657, 0.5749, 0.8216], ["O", 0.7456, 0.51, 0.8976], ["O", 0.6936, 0.0756, 0.7454], ["O", 0.6597, 0.8094, 0.6515], ["O", 0.1506, 0.8237, 0.961], ["O", 0.9755, 0.4993, 0.6541], ["Zr", 0.1459, 0.5596, 0.8045], ["O", 0.0055, 0.8358, 0.6989], ["Mg", 0.3826, 0.7477, 0.7584], ["O", 0.0213, 0.3393, 0.6969], ["O", 0.9535, 0.401, 0.7989], ["O", 0.4226, 0.9292, 0.776], ["O", 0.8909, 0.6175, 0.8394], ["O", 0.5843, 0.4491, 0.7219], ["O", 0.2066, 0.1446, 0.7934], ["O", 0.1686, 0.3221, 0.6522], ["O", 0.346, 0.8487, 0.8531], ["O", 0.5143, 0.6922, 0.9126], ["O", 0.4682, 0.9716, 0.962], ["O", 0.1968, 0.5032, 0.9117], ["Zr", 0.1656, 0.6714, 0.9382], ["Zr", 0.7555, 0.4527, 0.7438], ["Mg", 0.6198, 0.7325, 0.8752], ["O", 0.8859, 0.9577, 0.7509], ["O", 0.6554, 0.2829, 0.7713], ["O", 0.5066, 0.5091, 0.962], ["Zr", 0.1164, 0.4039, 0.7359], ["O", 0.3495, 0.0153, 0.7016], ["Mg", 0.5037, 0.1634, 0.672], ["O", 0.1267, 0.1282, 0.708], ["O", 0.1902, 0.3559, 0.9569], ["O", 0.1374, 0.9549, 0.898], ["O", 0.6761, 0.0238, 0.9137], ["O", 0.8891, 0.3748, 0.7391], ["O", 0.8223, 0.8963, 0.8724], ["O", 0.8776, 0.1878, 0.9605], ["Zr", 0.7045, 0.904, 0.7326], ["Zr", 0.3748, 0.5045, 0.9305], ["O", 0.2009, 0.5733, 0.7597], ["O", 0.4782, 0.1508, 0.8832], ["Zr", 0.6713, 0.1615, 0.8838], ["O", 0.4144, 0.0747, 0.8215], ["O", 0.2564, 0.3363, 0.7482], ["O", 0.4732, 0.4173, 0.9075], ["O", 0.0097, 0.0077, 0.654], ["Mg", 0.9962, 0.1692, 0.6769], ["O", 0.4838, 0.99, 0.6536], ["Zr", 0.2549, 0.9662, 0.7888], ["O", 0.8309, 0.669, 0.6541], ["Zr", 0.9024, 0.5032, 0.8722], ["O", 0.8797, 0.3215, 0.8972], ["O", 0.0595, 0.6352, 0.9009], ["O", 0.7333, 0.7386, 0.7118], ["Zr", 0.2058, 0.2501, 0.8271], ["O", 0.0965, 0.5481, 0.8494], ["O", 0.6717, 0.8648, 0.9612], ["Mg", 0.9139, 0.7985, 0.7393], ["O", 0.3315, 0.155, 0.654], ["O", 0.1344, 0.92, 0.8296], ["O", 0.9968, 0.1333, 0.8416], ["O", 0.4245, 0.3443, 0.8321], ["O", 0.9991, 0.226, 0.7618], ["Zr", 0.2987, 0.0107, 0.8606], ["O", 0.6625, 0.3409, 0.9591], ["Zr", 0.497, 0.9145, 0.8194], ["Zr", 0.0126, 0.6687, 0.6795], ["O", 0.8371, 0.5151, 0.7007], ["O", 0.3847, 0.1327, 0.76], ["O", 0.5975, 0.7975, 0.8331], ["O", 0.5391, 0.7133, 0.7516], ["O", 0.3365, 0.6724, 0.6536], ["O", 0.7169, 0.0465, 0.8008], ["Zr", 0.8206, 0.2305, 0.7762], ["O", 0.3787, 0.5856, 0.8609], ["O", 0.3075, 0.1446, 0.9602], ["O", 0.6502, 0.0377, 0.8527], ["O", 0.9884, 0.9826, 0.9603], ["O", 0.4991, 0.4952, 0.6555], ["Zr", 0.5102, 0.0785, 0.7379], ["O", 0.0938, 0.9206, 0.761], ["O", 0.8556, 0.6321, 0.7656], ["O", 0.1718, 0.8397, 0.6545], ["O", 0.6114, 0.5786, 0.8519], ["O", 0.175, 0.6919, 0.7014], ["O", 0.2285, 0.1612, 0.8642], ["Mg", 0.6643, 0.5011, 0.6784], ["Zr", 0.3257, 0.4947, 0.6686], ["Zr", 0.0111, 0.3261, 0.9315], ["O", 0.8619, 0.8551, 0.808], ["Zr", 0.1537, 0.9911, 0.9417], ["O", 0.4746, 0.8766, 0.7189], ["Zr", 0.9555, 0.742, 0.807], ["Zr", 0.7989, 0.9634, 0.8296], ["O", 0.5112, 0.4782, 0.7838], ["Zr", 0.0229, 0.0416, 0.8795], ["Mg", 0.8355, 0.0124, 0.9404]]}, "definitions": "The barrier for holes is the channel's valence edge less the insulator's, and that for electrons is the insulator's conduction edge less the channel's. By our own rule, the glass's valence edge passes over one filled level for every 20 anions, which in oxides usually puts it 0.2 to 0.7 eV under the highest, and with nitrogen can put it further. Its conduction edge passes over up to as many empty levels that are spread over fewer than ten atoms.", "run_times": ["r²SCAN and HSE06 on the channel's crystal (4 atoms): 11 s on 16 vCPUs (Intel Xeon).", "melt, quench and vibrations of the glass with PET-MAD, 6 runs (98 atoms): 1,348 to 2,539 s each on 4 vCPUs (AMD EPYC).", "r²SCAN relaxation of the glass in the DFT code, 6 runs (98 atoms): 128 to 372 s each on 16 vCPUs (AMD EPYC, Intel Xeon).", "levels of the glass in the DFT code, once with HSE06 and twice with dielectric-dependent PBE0, 6 runs (98 atoms): 221 to 658 s each on 16 vCPUs (AMD EPYC, Intel Xeon).", "melt and quench of the insulator on the channel with PET-MAD, 10 runs (289 atoms): 617 to 16,300 s each on 16 vCPUs (AMD EPYC, Intel Xeon).", "r²SCAN relaxation of the stack in the DFT code, 10 runs (379 atoms): 373 to 605 s each on 16 vCPUs (AMD EPYC, Intel Xeon)."]}